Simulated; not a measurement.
{"material": "amorphous SiO₂/largely crystalline HfO₂ with an oxide layer of Dy, at 10.9×10¹⁴ cations/cm²", "family": "thinner and thicker dipole layers between amorphous silica and largely crystalline hafnia", "design": {"dopant": "Dy", "codopant": null, "share": 50, "cations": 12}, "added_cations_1e14_per_cm2": {"Dy": 10.88}, "method": "Learned potentials made this structure. NEP89 quenched the two films, and PET-MAD relaxed them, and then, with every mass set to 25 u, melted the middle of the stack at 5000 K, held it at 3200 K for 4.5 ps, cooled it to 1400 K in 9 ps and then to 100 K, and relaxed it. r²SCAN in our DFT code at 500 eV (PAW, Γ point, dipole correction) then relaxed it for up to 12 steps, towards 0.12 eV/Å. Atoms tagged 0 stayed where the potentials put them, and those tagged 2 moved as one body. The undoped stacks' and crystalline oxides' values were calculated beforehand in our DFT code, with the same PAW files. A threshold shift is the vacuum step of a blank, which is the same stack with a layer of HfO₂, less this stack's. The learned potential is poor for open 4f shells, so it melted Y in place of Dy, and only the DFT relaxation tells the two apart. There Dy is trivalent, with its 4f electrons held in the core, so their levels are left out of the gap. The blank's layer has as many cations as this one. What HSE06 adds to the blank is taken from a blank with eight. No cell was tested for whether bonds still join the silica to the hafnia.", "check_against_measurements": "At this dose the method failed its check. With La, Al and Y, mean shifts from the blank were 0.37 V off, where predicting no shift gives 0.29, though the three came out in the measured order. From the stack with no layer, which wasn't the check's zero, they were 0.20 V off. The measured values were interpolated or scaled from other doses, and the other elements and quantities are unchecked at this one. Measured with Dy alone, in other stacks: about −0.25 V from a 1 nm cap, of which an unknown share reached the interface (Van Elshocht et al., Journal of Vacuum Science and Technology B 27, 209, 2009).", "limits": "There is no silicon channel, gate metal or fixed charge, and the layer was put at the interface by hand. The potentials have no explicit long-range electrostatics. PET-MAD's energies favour large dipoles more than r²SCAN's do, so it probably exaggerates differences between layers. The slab's free faces can set its gap. The melt's height is fixed by an assumed volume for each oxide, which the added thickness mostly repeats.", "note": "This is one small glass. Its step scatters from glass to glass by 0.6 to 1.2 V, depending on the layer, so only the mean of many is a prediction. A state's shares are as our DFT code divides it among the atoms, and another division would give other shares.", "caution": "Some of these results are doubtful; see the notes after them.", "zero_of_the_shifts": "The blank only adds HfO₂ to HfO₂, which should shift nothing, yet its vacuum step lies 0.41 ± 0.05 V from that of the stack with no layer, for an unknown cause. So the zero of these shifts is unsure by about that much, and those from the blank were mostly more negative than the measured ones.", "threshold_shift_of_all_cells_V": {"mean": -0.648, "standard_error": 0.07, "cells": 127, "mean_from_the_stack_with_no_layer": -0.243}, "r2SCAN": {"vacuum_step_hafnia_less_silica_eV": -0.624, "slab_gap_eV": 3.929, "highest_filled_state_shares": {"O": 0.94, "Si": 0.0, "Hf": 0.02, "Dy": 0.04}, "lowest_empty_state_shares": {"O": 0.64, "Si": 0.31, "Hf": 0.01, "Dy": 0.04}, "threshold_shift_V": -1.254, "largest_force_left_eV_per_angstrom": 0.153, "dopants": {"Dy": {"effective_coordination_number": 5.57, "oxygen_bond_angstrom": 2.276, "share_of_its_oxygens_on_Si": 0.41, "share_of_its_oxygens_on_Hf": 0.49}}, "Si_O_Si_bridges": 41, "oxygens_on_one_Si": 14, "O_O_bonds": 0}, "structure_from_the_learned_potentials": {"cell_angstrom": [10.5, 10.5, 31.0], "elements": "O O O O O O Si O O O O Si O Si O O O O O O Si Si O O O Si O O Si Si O O Si O O O Si Si O O O Si O Si O Si O O O O O Si Si Si O O Si Si O Si O Si O Si O O O Si O O O Si O O O Hf O O O Hf Hf Hf O O O Hf Hf O O O O O O O O O O O Hf O O Hf O Hf O Hf O O Hf Hf O O Hf O O Hf Hf Hf O O O O O Hf Hf Hf O O O O O O Hf O O O Hf Hf O O Hf Hf O O O Dy O Dy O O O O Dy O Dy O O O Dy Dy Dy Dy Dy O O O O Dy O Dy O O Dy O", "tags": "100011010110110101000100011010111101001101001011100110001101101100100010121122221211212212122221111112212112212121122112222121111212211211122212111111111111111111111111111111", "positions_angstrom": [[2.779, 5.415, 14.57], [0.661, 9.747, 8.373], [6.392, 0.08, 6.108], [7.056, 6.276, 7.998], [0.551, 3.265, 11.294], [8.798, 5.529, 10.045], [3.548, 4.322, 8.62], [0.902, 2.006, 13.551], [1.014, 5.761, 5.75], [9.498, 1.255, 12.032], [0.922, 9.412, 15.531], [2.032, 4.522, 6.049], [7.371, 5.848, 12.417], [7.656, 8.893, 9.749], [0.21, 8.219, 6.255], [8.5, 2.088, 9.694], [8.786, 9.761, 7.098], [3.544, 5.305, 9.878], [6.623, 9.384, 8.523], [3.448, 2.837, 9.268], [7.683, 5.137, 8.929], [2.284, 8.921, 14.812], [4.848, 4.446, 7.651], [6.923, 8.059, 6.173], [3.56, 4.6, 5.398], [0.263, 8.171, 9.083], [6.409, 5.028, 10.059], [0.083, 6.417, 8.162], [2.277, 9.973, 10.437], [8.781, 2.547, 8.123], [4.938, 6.546, 11.678], [2.272, 5.858, 12.033], [3.899, 0.042, 12.796], [3.266, 8.232, 15.894], [0.452, 0.403, 5.995], [0.199, 5.792, 13.64], [10.4, 6.648, 6.552], [6.131, 1.59, 6.676], [1.459, 8.473, 10.185], [6.244, 7.965, 16.176], [1.228, 3.154, 5.6], [1.745, 6.206, 13.56], [7.602, 1.926, 7.235], [0.953, 1.858, 6.561], [3.42, 9.612, 11.54], [5.069, 4.354, 6.044], [6.901, 7.751, 10.554], [7.856, 10.194, 10.668], [6.986, 1.7, 12.028], [2.431, 1.623, 7.171], [10.278, 2.245, 7.616], [0.563, 1.806, 11.928], [8.226, 1.202, 11.036], [3.51, 1.493, 8.363], [5.62, 2.829, 5.724], [5.017, 1.381, 7.829], [6.483, 6.318, 11.144], [6.586, 0.905, 13.484], [8.871, 6.285, 6.065], [3.745, 5.438, 11.481], [1.29, 0.584, 11.112], [7.275, 6.494, 6.407], [7.897, 0.324, 14.239], [10.467, 8.645, 16.642], [2.263, 4.556, 7.661], [8.531, 4.134, 7.991], [9.195, 8.353, 9.46], [10.399, 9.663, 6.928], [6.222, 5.468, 5.652], [3.064, 0.186, 9.172], [3.722, 2.618, 15.849], [7.186, 9.444, 6.988], [9.063, 1.52, 19.669], [4.043, 10.221, 25.59], [2.384, 6.578, 19.818], [9.07, 7.874, 21.483], [9.279, 2.575, 23.589], [7.539, 7.781, 25.545], [7.545, 10.224, 25.593], [5.79, 3.822, 25.173], [5.838, 2.565, 21.472], [7.542, 1.164, 24.068], [0.558, 4.089, 21.727], [7.957, 1.591, 16.676], [4.041, 2.528, 25.54], [9.364, 2.704, 21.415], [4.045, 6.408, 24.067], [9.292, 0.044, 23.779], [0.572, 6.914, 21.856], [4.04, 4.972, 25.598], [7.128, 9.452, 18.422], [2.285, 2.568, 23.588], [0.545, 4.968, 25.602], [9.287, 7.822, 23.587], [5.794, 0.045, 23.776], [5.904, 1.169, 20.004], [7.71, 6.349, 17.879], [5.908, 6.132, 19.859], [2.313, 2.819, 21.413], [9.336, 6.514, 20.021], [0.489, 1.519, 21.855], [5.795, 9.074, 25.165], [5.788, 2.572, 23.585], [3.98, 5.111, 19.449], [7.54, 4.973, 25.602], [6.169, 7.622, 18.143], [7.493, 6.614, 21.953], [0.535, 2.526, 25.543], [9.289, 3.823, 25.177], [5.636, 7.689, 21.434], [5.794, 5.293, 23.783], [4.011, 1.499, 21.974], [7.542, 6.412, 24.073], [4.016, 6.483, 21.919], [7.2, 9.02, 21.315], [2.296, 9.07, 25.165], [0.546, 6.406, 24.07], [9.145, 2.773, 17.84], [7.329, 3.757, 18.266], [2.301, 7.817, 23.581], [7.535, 2.53, 25.545], [4.049, 7.779, 25.538], [9.294, 5.296, 23.79], [2.501, 7.858, 21.504], [4.042, 1.159, 24.065], [0.617, 5.428, 20.26], [4.109, 9.056, 21.864], [7.68, 1.349, 21.927], [9.652, 4.047, 19.562], [0.551, 7.776, 25.537], [1.97, 9.22, 20.165], [2.294, 5.29, 23.78], [9.293, 9.075, 25.17], [4.848, 8.465, 19.527], [7.468, 3.81, 21.168], [0.543, 10.217, 25.596], [7.764, 5.172, 19.63], [7.659, 0.034, 20.095], [4.42, 3.68, 18.192], [2.29, 0.042, 23.776], [0.541, 1.158, 24.07], [2.291, 3.822, 25.173], [9.372, 3.938, 16.193], [5.795, 7.821, 23.581], [5.484, 10.256, 13.184], [7.832, 9.793, 16.311], [2.111, 4.113, 19.626], [9.364, 2.177, 14.597], [2.295, 1.544, 19.944], [6.086, 2.17, 14.388], [9.195, 7.95, 15.873], [3.717, 1.591, 12.547], [8.364, 5.854, 15.811], [3.016, 10.158, 14.111], [6.45, 3.935, 13.068], [4.288, 4.207, 12.402], [0.829, 7.693, 17.587], [1.959, 7.806, 13.694], [9.695, 4.899, 11.881], [2.672, 2.201, 17.739], [2.838, 8.275, 18.107], [5.876, 3.066, 16.555], [2.954, 3.036, 13.891], [4.303, 3.844, 21.039], [9.787, 9.885, 17.457], [9.51, 9.529, 20.475], [8.601, 3.657, 13.372], [3.934, 0.024, 20.203], [3.047, 0.018, 18.046], [0.509, 0.213, 19.306], [6.269, 4.91, 15.272], [0.494, 1.972, 17.691], [4.563, 6.505, 15.512], [4.376, 6.493, 17.694]]}, "structure_after_r2SCAN": {"cell_angstrom": [10.5, 10.5, 31.0], "elements": "O O O O O O Si O O O O Si O Si O O O O O O Si Si O O O Si O O Si Si O O Si O O O Si Si O O O Si O Si O Si O O O O O Si Si Si O O Si Si O Si O Si O Si O O O Si O O O Si O O O Hf O O O Hf Hf Hf O O O Hf Hf O O O O O O O O O O O Hf O O Hf O Hf O Hf O O Hf Hf O O Hf O O Hf Hf Hf O O O O O Hf Hf Hf O O O O O O Hf O O O Hf Hf O O Hf Hf O O O Dy O Dy O O O O Dy O Dy O O O Dy Dy Dy Dy Dy O O O O Dy O Dy O O Dy O", "tags": "100011010110110101000100011010111101001101001011100110001101101100100010121122221211212212122221111112212112212121122112222121111212211211122212111111111111111111111111111111", "positions_angstrom": [[2.782, 5.304, 14.332], [0.661, 9.747, 8.373], [6.392, 0.08, 6.108], [7.056, 6.276, 7.998], [0.801, 3.003, 11.002], [8.816, 5.442, 10.066], [3.548, 4.322, 8.62], [0.941, 1.89, 13.361], [1.014, 5.761, 5.75], [9.553, 1.231, 11.888], [1.209, 9.148, 15.464], [2.032, 4.522, 6.049], [6.899, 5.948, 12.616], [7.67, 8.8, 9.698], [0.21, 8.219, 6.255], [8.53, 2.081, 9.652], [8.786, 9.761, 7.098], [3.485, 5.377, 9.789], [6.623, 9.384, 8.523], [3.448, 2.837, 9.268], [7.683, 5.137, 8.929], [2.432, 8.741, 14.497], [4.848, 4.446, 7.651], [6.923, 8.059, 6.173], [3.56, 4.6, 5.398], [0.258, 8.079, 9.005], [6.398, 5.068, 10.107], [0.083, 6.417, 8.162], [2.304, 9.8, 10.321], [8.781, 2.547, 8.123], [4.68, 6.692, 11.564], [2.055, 5.628, 11.883], [3.926, -0.034, 12.568], [3.597, 7.972, 15.294], [0.452, 0.403, 5.995], [0.124, 5.622, 13.573], [10.4, 6.648, 6.552], [6.131, 1.59, 6.676], [1.516, 8.296, 10.036], [6.55, 7.587, 15.58], [1.228, 3.154, 5.6], [1.665, 6.087, 13.46], [7.602, 1.926, 7.235], [0.953, 1.858, 6.561], [3.492, 9.453, 11.361], [5.069, 4.354, 6.044], [6.875, 7.722, 10.551], [8.043, 10.08, 10.568], [6.989, 1.532, 11.777], [2.431, 1.623, 7.171], [10.278, 2.245, 7.616], [0.665, 1.614, 11.764], [8.293, 1.1, 10.901], [3.51, 1.493, 8.363], [5.62, 2.829, 5.724], [5.017, 1.381, 7.829], [6.276, 6.374, 11.198], [6.69, 0.635, 13.209], [8.871, 6.285, 6.065], [3.623, 5.455, 11.387], [1.251, 0.28, 11.069], [7.275, 6.494, 6.407], [8.005, -0.092, 13.754], [10.68, 8.186, 16.35], [2.263, 4.556, 7.661], [8.531, 4.134, 7.991], [9.176, 8.218, 9.346], [10.399, 9.663, 6.928], [6.222, 5.468, 5.652], [3.064, 0.186, 9.172], [3.932, 2.396, 15.325], [7.186, 9.444, 6.988], [9.268, 1.099, 19.121], [4.264, 9.716, 24.976], [2.615, 6.139, 19.211], [9.281, 7.414, 20.891], [9.5, 2.069, 22.974], [7.76, 7.276, 24.93], [7.766, 9.719, 24.979], [6.011, 3.317, 24.558], [6.082, 2.092, 20.872], [7.763, 0.658, 23.454], [0.75, 3.629, 21.181], [8.377, 1.117, 16.151], [4.262, 2.023, 24.926], [9.574, 2.28, 20.842], [4.266, 5.903, 23.453], [9.513, -0.461, 23.165], [0.8, 6.444, 21.262], [4.261, 4.466, 24.984], [7.287, 9.008, 17.854], [2.506, 2.063, 22.973], [0.766, 4.463, 24.988], [9.508, 7.317, 22.973], [6.015, -0.46, 23.161], [6.158, 0.718, 19.397], [7.908, 5.852, 17.284], [6.121, 5.651, 19.273], [2.564, 2.353, 20.825], [9.569, 6.104, 19.408], [0.722, 1.03, 21.182], [6.016, 8.568, 24.551], [6.009, 2.066, 22.97], [4.191, 4.69, 18.967], [7.761, 4.468, 24.988], [6.396, 7.139, 17.528], [7.714, 6.117, 21.332], [0.756, 2.021, 24.929], [9.51, 3.318, 24.563], [5.853, 7.205, 20.824], [6.015, 4.787, 23.169], [4.26, 1.013, 21.374], [7.763, 5.906, 23.458], [4.222, 5.989, 21.285], [7.404, 8.52, 20.667], [2.517, 8.565, 24.551], [0.767, 5.9, 23.456], [9.422, 2.353, 17.346], [7.55, 3.243, 17.821], [2.522, 7.312, 22.966], [7.756, 2.025, 24.931], [4.27, 7.274, 24.924], [9.514, 4.791, 23.176], [2.728, 7.408, 20.888], [4.263, 0.654, 23.451], [0.838, 4.983, 19.702], [4.334, 8.575, 21.282], [7.883, 0.855, 21.337], [9.878, 3.63, 19.026], [0.772, 7.271, 24.923], [2.219, 8.777, 19.544], [2.515, 4.785, 23.166], [9.514, 8.57, 24.556], [5.04, 7.941, 18.948], [7.711, 3.346, 20.623], [0.764, 9.712, 24.982], [7.993, 4.753, 19.071], [7.9, -0.431, 19.503], [4.583, 3.228, 17.747], [2.511, -0.463, 23.162], [0.762, 0.653, 23.456], [2.512, 3.317, 24.559], [9.512, 3.581, 15.71], [6.016, 7.316, 22.966], [5.477, 10.114, 12.979], [8.103, 9.357, 15.824], [2.336, 3.67, 19.16], [9.276, 1.966, 14.188], [2.615, 1.082, 19.358], [6.492, 1.946, 14.138], [9.472, 7.61, 15.408], [3.79, 1.516, 12.265], [8.643, 5.508, 15.057], [2.97, 10.091, 13.822], [6.512, 3.739, 12.73], [4.308, 4.256, 12.238], [1.074, 7.086, 17.075], [1.836, 7.692, 13.398], [10.091, 4.692, 11.584], [2.941, 1.664, 17.18], [3.094, 7.822, 17.507], [6.068, 2.835, 16.18], [2.94, 2.976, 13.603], [4.538, 3.384, 20.505], [9.96, 9.328, 17.25], [9.739, 9.132, 20.054], [8.689, 3.719, 12.968], [4.227, -0.457, 19.596], [3.467, -0.44, 17.452], [0.734, -0.156, 18.935], [6.433, 4.55, 14.873], [0.765, 1.555, 17.253], [4.919, 6.267, 14.803], [4.643, 6.09, 17.008]]}, "notes_on_the_results": {"known_limit": "Where our DFT code holds a lanthanide's 4f shell in the core, it uses pslibrary's PAW files with an added f projector. That projector was set by agreement with VASP, so a repeat in VASP isn't wholly independent. "}, "run_times": ["melt and quench of 2 cells with the learned potential PET-MAD, 64 runs (174 atoms): 2,479 to 5,408 s each on 4 vCPUs (AMD EPYC, Intel Xeon).", "r²SCAN relaxation in our DFT code, 127 runs (174 atoms): 151 to 1,354 s each on 16 vCPUs (AMD EPYC, Intel Xeon).", "HSE06 single point in our DFT code, 4 runs (174 atoms): 646 to 1,273 s each on 16 vCPUs (AMD EPYC, Intel Xeon)."]}